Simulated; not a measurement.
{"formula": "C24H18Cu2I2N4O3", "space_group": "C2", "property": "self-trapping of a carrier as a small polaron", "of": {"carrier": "hole"}, "method": {"name": "r²SCAN+rVV10 supercell at one k-point, searched from several distortions in PBEsol, with the carrier's self-interaction avoided by taking its energy from an orbital of the distorted, neutral cell and its forces from a run with a twentieth of it", "program": "VASP 6.6.1, with our DFT code for the permittivities", "known_error": "In 34 cases in oxides and halides, of which only three were free holes, it agreed with measurement on whether a carrier traps itself."}, "notes": ["A starting distortion around a single atom was calculated for Cu and I, and for no other element.", "Only a few of the crystal's bonds and sites were distorted, so a trap elsewhere isn't ruled out.", "The values leave out spin–orbit coupling.", "The remaining notes are on the crystal's structure and ground state.", "r²SCAN binds monovalent Cu in halides too weakly against divalent Cu and the metal, by 0.3 to 0.5 eV for each Cu atom in our tests against measurement. So it makes the real CuCl, CuBr and CuI unstable, and halides with less Cu too stable.", "r²SCAN+rVV10 puts Cu's and Ag's filled d levels too high, so such a compound's gap is typically 0.6 to 1.1 eV too narrow, and can close."], "values": {"trapping_energy_eV": 0.0}, "structure": {"cell": {"a": 31.136, "b": 4.059, "c": 8.848, "beta": 98.56}, "sites": [["N", "4c", 0.1059, 0, 0.6187], ["N", "4c", 0.1987, 0.5631, 0.237], ["H", "4c", 0.0077, 0.6583, 0.2894], ["H", "4c", 0.0391, 0.4168, 0.5349], ["H", "4c", 0.0604, 0.1053, 0.0832], ["H", "4c", 0.0897, 0.5744, 0.2151], ["H", "4c", 0.1089, 0.8744, 0.9093], ["H", "4c", 0.1327, 0.8896, 0.6755], ["H", "4c", 0.1492, 0.3613, 0.0828], ["H", "4c", 0.1878, 1.0008, 0.5515], ["H", "4c", 0.2428, 0.7831, 0.4039], ["Cu", "4c", 0.2442, 0.4677, 0.1034], ["C", "4c", 0.0174, 0.4808, 0.7519], ["C", "4c", 0.0237, 0.394, 0.9051], ["C", "4c", 0.044, 0.3507, 0.6544], ["C", "4c", 0.0565, 0.176, 0.9636], ["C", "4c", 0.0774, 0.1353, 0.7117], ["C", "4c", 0.0835, 0.0491, 0.8665], ["C", "4c", 0.0976, 0.9514, 0.465], ["C", "4c", 0.1234, 0.621, 0.2609], ["C", "4c", 0.1338, 0.8024, 0.3951], ["C", "4c", 0.1564, 0.5032, 0.1873], ["C", "4c", 0.1776, 0.8554, 0.4497], ["C", "4c", 0.2086, 0.7339, 0.3674], ["O", "2a", 0, 0.5618, 0], ["O", "4c", 0.0636, 0.0256, 0.3835], ["I", "4c", 0.2013, 0.484, 0.8271]], "relaxed_in": "r²SCAN+rVV10", "starting_structure": "a measured one from the Crystallography Open Database"}, "ground_state": {"method": "r²SCAN+rVV10", "program": "our DFT code", "energy_above_hull_meV_per_atom": 227, "magnetic_order": "none"}, "notes_on_the_results": {"notes": ["The supercell has 159 atoms, and its images lie 8.8 Å apart. In that cell, at one mean-value k-point, away from Γ, VASP relaxed five starting distortions with PBEsol, in which none bound the hole, and then the likeliest of them with r²SCAN+rVV10. In r²SCAN+rVV10, at that k-point, the undistorted cell's highest filled orbital is 68% on Cu and 32% on I, counting only what lies within spheres about the atoms.", "No self-trapped hole was found. From the likeliest starting structure it spread too far to count as localised in both functionals, even when the forces that it exerts on the atoms were artificially increased. So the trapping energy is given as 0. A large polaron, wider than the cell, isn't ruled out.", "The remaining notes are on the crystal's structure and ground state.", "Its volume ends 5% smaller than in the measured structure from which it began. The calculation leaves out thermal and zero-point expansion."]}, "run_times": {"this_property": ["Our DFT code, r²SCAN single point, 2 runs (53 atoms): 20 s (36 k-points) and 31 s (80 k-points) on 16 vCPUs (AMD EPYC).", "Our DFT code, r²SCAN single point with band energies, 2 runs (53 atoms, 36 k-points): 21 s (bands at 10 k-points) and 31 s (bands at 50 k-points) on 16 vCPUs (AMD EPYC).", "Our DFT code, r²SCAN DFPT Γ-point phonons, permittivity and Born charges with their ground state (53 atoms, 48 k-points, further k-points of its own for the field's response): 9.4 min on 16 vCPUs (AMD EPYC)."]}}